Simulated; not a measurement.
{"formula": "K2SrSnTe4", "space_group": "I-42m", "property": "electric field gradients and quadrupole couplings", "method": {"name": "r²SCAN+rVV10", "program": "dft", "known_error": "In our tests on 74 crystals, 83 quadrupole couplings of various elements lay typically 10% from the measured ones, and within 25% four times in five, though small ones can be far off."}, "notes": ["The gradients are for atoms at rest. Vzz is the tensor's principal value of largest size. A coupling is the size of eQVzz/h, for the isotope's tabulated quadrupole moment Q (Stone, IAEA, INDC(NDS)-0833, 2021).", "Spin–orbit coupling is left out, which can move the gradients at and beside Sn and Te. In our tests it moved some heavy elements' by next to nothing, and Bi's in Bi₂Se₃ by over half.", "The remaining notes are on the crystal's structure and ground state.", "Without spin–orbit coupling, a narrow gap in r²SCAN+rVV10 of a compound of Sb, Te, Hg or Tl can be too wide as well as too narrow."], "values": {"sites": {"K": {"Vzz_1e21_V_per_m2": -1.34, "asymmetry": 0.01, "Vzz_axis": "at right angles to c", "isotope": "39K", "quadrupole_coupling_size_MHz": 1.96, "highest_NQR_line_MHz": 0.98}, "Sr": {"Vzz_1e21_V_per_m2": -4.75, "asymmetry": 0.0, "isotope": "87Sr", "quadrupole_coupling_size_MHz": 35.0, "highest_NQR_line_MHz": 5.84}, "Sn": {"Vzz_1e21_V_per_m2": -0.2, "asymmetry": 0.0}, "Te": {"Vzz_1e21_V_per_m2": 53.9, "asymmetry": 0.16}}}, "structure": {"cell": {"a": 8.447, "c": 8.022}, "sites": [["K", "4c", 0, 0.5, 0], ["Sr", "2a", 0, 0, 0], ["Sn", "2b", 0, 0, 0.5], ["Te", "8i", 0.1886, 0.1886, 0.2961]], "relaxed_in": "r²SCAN+rVV10", "starting_structure": "a calculated one, made by putting other elements into a structure from the Materials Project or the Crystallography Open Database and relaxing it with the learned potential PET-OMat"}, "ground_state": {"method": "r²SCAN+rVV10", "program": "dft", "energy_above_hull_meV_per_atom": 25, "magnetic_order": "none"}, "notes_on_the_results": {"notes": ["Among the atoms of K, Vzz lies along 2 different directions."]}, "run_times": {"this_property": ["r²SCAN+rVV10 single point with electric field gradients (8 atoms, 192 k-points): 40 s on 4 vCPUs (Intel Xeon)."]}}